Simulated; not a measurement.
{"formula": "PrCoIrO6", "space_group": "P312", "property": "refractive index and optical absorption", "method": {"name": "r²SCAN+U by independent particles, moved to HSE06's gap, without excitons, local fields, phonons or spin–orbit coupling", "program": "our DFT code"}, "notes": ["Spin–orbit coupling, which is left out, may change the gap and this spectrum.", "Spin–orbit coupling, which is left out, may lower the onsets.", "The onsets share the error of HSE06's gap. In our one test on a magnet of a 4d or 5d metal HSE06's gap was about 2 eV wider than the measured one, and in 44 magnetic insulators of 3d metals it missed by 0.7 eV on average.", "The remaining notes are on the crystal's structure and ground state.", "Pr is calculated as trivalent, with its 4f electrons held in the core, so their moment and levels are left out. Its PAW file is pslibrary's, regenerated with an added f projector that was set by agreement with VASP.", "Pr's filled 4f level can really lie above the anions' bands, and narrow the gap greatly.", "With spin–orbit coupling a gap in r²SCAN+U is usually too narrow, so it needn't be nearer the real one than the gap without.", "The ground state's values with spin–orbit coupling are our DFT code's without it, plus the changes that VASP finds in r²SCAN+U, since our DFT code can't add it with our PAW files that hold 4f electrons in the core.", "The magnetic orders were compared without spin–orbit coupling, which is strong on Ir, and can change which is lowest.", "r²SCAN+U can choose the wrong magnetic order, or give one to a crystal that really has none."], "caution": "Some of these results are doubtful; see the notes after them.", "values": {"refractive_index_at_long_wavelengths": 2.6, "electronic_permittivity": 6.75, "refractive_index_at_589_nm": 3.17, "refractive_index_at_589_nm_by_polarisation": {"across c": 3.14, "along c": 3.23}, "birefringence_at_long_wavelengths": 0.117, "birefringence_at_589_nm": 0.319, "abbe_number": null, "onset_of_direct_absorption_at_1_per_μm_eV": 1.92, "onset_above_band_gap_eV": 0.15, "onset_of_direct_absorption_at_10_per_μm_eV": 2.01, "direct_absorption_at_589_nm_per_μm": 8.2, "efficiency_of_an_ideal_solar_cell_0.5_μm_thick_by_direct_absorption_percent": 22.1}, "structure": {"cell": {"a": 5.049, "c": 5.153}, "sites": [["Pr", "1a", 0, 0, 0], ["Co", "1d", "1/3", "2/3", 0.5], ["Ir", "1f", "2/3", "1/3", 0.5], ["O", "6l", 0.0034, 0.3718, 0.2952]], "relaxed_in": "r²SCAN+U (U = 2.3 eV on Co)", "starting_structure": "a calculated one from the Alexandria database"}, "ground_state": {"method": "r²SCAN+U", "program": "our DFT code", "energy_above_hull_meV_per_atom": 20, "magnetic_order_without_4f_moments": "antiferromagnetic", "kind_of_order_is_decided_in_this_method": false}, "notes_on_the_results": {"notes": ["The shift to HSE06's gap, of 1.14 eV, is probably set by d or f levels. It would then be false for the other transitions, and this spectrum far from the real one.", "Every transition is moved up by 1.14 eV, which makes the least direct gap 1.92 eV, as in HSE06. The band gap in HSE06 is 1.77 eV, and without phonons nothing is absorbed between the two.", "The transition across r²SCAN+U's least direct gap is weak: its Kane energy 2|p|²/m is 0.04 eV, as a mean over polarisations (0.06 across c and 0.01 along c). No transition at that point up to 3.0 eV higher has a mean Kane energy of 1 eV. But absorption is strong just above that gap, so the transition across the least direct gap doesn't describe the edge.", "The polarisations' onsets lie close together: their spread, from where one reaches 1 per μm to where all do, is 0.04 eV.", "Up to 9 eV, the mean ε₂, smoothed by 0.1 eV, has peaks of 6.7 at 2.4 eV, 4.3 at 4.2 eV, 5.4 at 6.2 eV and 6.6 at 7.6 eV.", "Light of 589 nm lies above the direct gap, so the index there is the real part of a complex one, which we haven't tested and which can change fast with the wavelength. The mean index doesn't rise from 656 nm to 486, where it is 3.21 and 2.79, so it has no Abbe number.", "Sunlight (AM1.5G) offers 20.5 mA/cm² above the band gap of 1.77 eV, of which a film 500 nm thick on a mirror, with no reflection at its front, absorbs 16.4 by direct transitions. With only the radiative loss of a perfect absorber with that gap, a film's efficiency would be 22.1%. That is as uncertain as the absorption near the edge.", "The shift exceeds the gap that it corrects, so the strength of the absorption near the edge is uncertain. Where that absorption is strong, the index is uncertain too, even at long wavelengths. In a magnet one shift for all transitions is crude, and those within an ion's own shell, which colour many such crystals, are missing. Its magnetic order, with its orbitals, has less symmetry than the given structure, and so adds to any difference between polarisations. Domains, or warmth, would average that part out. If p, d or f levels of Ir form a band edge, spin–orbit coupling mixes them, which can brighten a weak or forbidden transition, though not one that parity forbids. The 4f electrons of Pr are held in the core, so every transition from or to them is missing, and the real crystal can absorb light below these onsets.", "The order of its spins splits polarisations that the given structure makes alike, so the spread of the onsets is unsure, and the birefringence may owe something to that order.", "HSE06 can hold up moments and open a false gap in a compound of a 4d or 5d metal that is really a metal, as many ruthenates and molybdates are.", "If this gap lies between the filled and the empty d levels of Co, HSE06 may overstate it, since in pyrite it sets such levels over 1 eV farther apart than GW does (Zhang and Jiang, 2021, Front. Chem. 9, 747972). The onsets would then be too high, and the index too low.", "The remaining notes are on the crystal's structure and ground state.", "The magnetic order is undecided, since the states that were compared may fill their orbitals differently.", "The ground state's band edges weren't searched for again with spin–orbit coupling, so its gap with that may be too wide.", "The crystal has moments on Ir, which has no U, and in our tests on such compounds the gap in r²SCAN+U was typically a third of HSE06's."], "on_the_method": {"known_error": "In our test on pyrite, in which so large a shift was set by d levels, this method put the edge of absorption over 1 eV too high."}}, "run_times": {"this_property": ["Our DFT code, HSE06 single point with band energies (18 atoms, 36 k-points, bands at 8 k-points, spin-polarised): 7.7 min on 16 vCPUs (Intel Xeon).", "Our DFT code, r²SCAN+U single point with independent-particle optics (18 atoms, 180 k-points, 90-point k-mesh for the optics, 162 bands, k·p interpolation between the k-points, spin-polarised): 2.5 min on 16 vCPUs (Intel Xeon).", "Our DFT code, r²SCAN+U single point with independent-particle optics (18 atoms, 180 k-points, 1 k-point for the optics, 54 empty bands, spin-polarised): 2.5 min on 16 vCPUs (Intel Xeon).", "Together these used 3.4 vCPU-hours."]}}